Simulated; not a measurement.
{"formula": "NaPu4Br10", "space_group": "I4/m", "property": "magnetic ground state among collinear orders", "method": {"name": "r²SCAN+rVV10", "program": "dft", "known_error": "On compounds of Ce, Yb and the actinides in our tests, it told rightly whether a magnet has a net moment or is an antiferromagnet in 29 of 41, and gave moments to 30 of 43 that have no magnetic order."}, "notes": ["The moments are spins alone, and a site's is that within a sphere whose radius is about 0.4 of its atom's shortest bond.", "The values with spin–orbit coupling rest on a further run, with no atom moved and the spins started along c. All the others leave it out. A small change in an actinide's spin doesn't show that the coupling matters little.", "The polarisation is averaged over about 0.1 eV.", "A partly filled 5f shell has several states in r²SCAN, and a calculation can end in one that is up to 0.1 eV per atom above the lowest, with another gap and another ranking of the magnetic orders. In our tests, r²SCAN's volumes for metals with moments on plutonium ran from 6% too small to 10% too large. In our tests, r²SCAN put plutonium's dihalides, Pu₂Cl₅ and Pu₂Br₅ 50 to 150 meV per atom below mixtures of the metal and the trihalide. That is doubtful, since a study of the phase diagram of Pu and PuCl₃ found no lower chloride (Los Alamos report LADC-5728).", "The moments on plutonium are the spins alone, without the orbital moment, which opposes the spin and is usually as large or larger. The real moments on plutonium, and their order, may be quite different, and in many such metals they vanish. With five 5f electrons plutonium's real moment is about 1 μB at most, and with six it is zero, so a larger spin here doesn't mean a larger real moment.", "Without a U, r²SCAN+rVV10 can turn an insulating oxide or halide with moments into a metal.", "r²SCAN+rVV10 can give a metal moments that are too large, or that the real one lacks, and can choose the wrong order."], "caution": "Some of these results are doubtful; see the notes after them.", "values": {"magnetic_order": "ferromagnetic", "kind_of_order_is_decided_in_this_method": true, "net_moment_μB_per_formula_unit": 23.0, "magnetisation_T": 0.58, "site_moments_μB": {"Pu": 5.45}, "spin_polarisation_at_fermi_level_percent": 100, "whole_band_gap_of_the_insulating_spin_eV": 4.76, "with_spin_orbit": {"sizes_of_spin_moments_μB": {"Pu": 5.3}, "net_spin_moment_μB_per_formula_unit": 22.49}, "without_it_on_the_same_k_points": {"sizes_of_spin_moments_μB": {"Pu": 5.45}, "net_spin_moment_μB_per_formula_unit": 23.0}, "list_of_orders": [{"order": "parallel spins", "energy_meV_per_magnetic_atom": 0}, {"order": "spins opposed in 1/4 of the Pu–Pu pairs at 5.04 Å, none at 5.17 Å and none at 7.13 Å", "energy_meV_per_magnetic_atom": 8.5}, {"order": "spins opposed in 1/4 of the Pu–Pu pairs at 5.04 Å, all at 5.17 Å and none at 7.13 Å", "energy_meV_per_magnetic_atom": 8.9}, {"order": "spins opposed in 1/4 of the Pu–Pu pairs at 5.04 Å, all at 5.17 Å and all at 7.13 Å", "energy_meV_per_magnetic_atom": 13.8}, {"order": "spins opposed in all of the Pu–Pu pairs at 5.04 Å, none at 5.17 Å and none at 7.13 Å", "energy_meV_per_magnetic_atom": 14.8}]}, "structure": {"cell": {"a": 11.366, "c": 7.195}, "sites": [["Na", "2a", 0, 0, 0], ["Pu", "8h", 0.2032, 0.3981, 0], ["Br", "4d", 0, 0.5, 0.25], ["Br", "16i", 0.0995, 0.202, 0.2509]], "relaxed_in": "r²SCAN+rVV10", "starting_structure": "a calculated one from the Alexandria database"}, "ground_state": {"method": "r²SCAN+rVV10", "program": "dft", "energy_above_hull_meV_per_atom": 4}, "notes_on_the_results": {"notes": ["By their coarse meshes of k-points, the list's energies can be several meV off.", "This is the lowest state found from nine collinear starts. The list's distances and energies, per Pu, are from rougher runs with fewer k-points, on the structure relaxed from parallel spins. With the full k-points, and relaxed only where that promised a gain, the best other state of short period (spins opposed in 1/4 of the pairs at 5.04 Å, all at 5.17 Å and none at 7.13 Å) lies 13.6 meV per Pu higher. An order that turns over less often, as with two layers up and two down, or unevenly, as with one spin in four, lies closer to parallel spins, at +8.6 meV per Pu with the full k-points, but isn't counted as the best other state. The list leaves out further states, from +15.9 up.", "The ground state's Fermi level lies less than 0.1 eV below a gap of about 0.4 eV, with 1 hole between them for every 15 atoms. It is a half-metal, with its gap in the minority spin. DFT can miss strong correlation in the 5f bands of plutonium, so the real states at the Fermi level may be quite different."]}}